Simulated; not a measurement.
{"formula": "TaWTe4", "space_group": "Pmn2_1", "property": "orbital make-up of the electronic states", "method": {"name": "r²SCAN+rVV10, with Löwdin's projections of the states", "program": "our DFT code", "known_error": "In our tests on 61 crystals, our DFT code and VASP agreed within 0.05 eV on a centre and 1 point on a share nine times in ten, but another choice of orbitals often changes a share by 10 to 60% of itself, and typically moves a centre by 0.1 eV, or by 0.3 for an early metal's d and 0.7 for a metal's p."}, "notes": ["Our DFT code projects the states on free atoms' orbitals, made orthogonal by Löwdin's method, and our own script averages over energy, so counts and shares are approximate.", "A shell's centre is the mean energy of the middle 80% of its filled states, over all its element's atoms, and its marks are the means around their 10% and 90% points. Its count includes its share of the bonds, so a formally empty shell has one too.", "Energies are from the Fermi level, and states are counted down to −17 eV. A shell may have gaps between its marks, so its centre is a mean and needn't be a level. Weight in a distant band can pull a mark far out, and the centre too.", "Densities of states are of both spins, and are converged to about 5%, except beside narrow peaks and in dips. Those at the Fermi level are averaged over about 0.1 eV, so beside a steep edge they take in its tail.", "The rest of the states lies in shells that aren't named, such as most elements' outer s, or in no orbital, as between the atoms. Most metals' empty p shells aren't projected on, so their neighbours' counts and shares take in part of that weight.", "These states are calculated without spin–orbit coupling, which would split Ta 5d, Te 5p and W 5d."], "values": {"filled_shells": {"Ta 5d": {"electrons_per_atom": 4.1, "centre_eV": -2.4, "lower_mark_eV": null, "upper_mark_eV": -0.6}, "W 5d": {"electrons_per_atom": 5.1, "centre_eV": -2.46, "lower_mark_eV": -6.3, "upper_mark_eV": -0.6}, "Te 5s": {"electrons_per_atom": 1.8, "centre_eV": -11.36, "lower_mark_eV": -12.6, "upper_mark_eV": -7.0}, "Te 5p": {"electrons_per_atom": 4.1, "centre_eV": -3.09, "lower_mark_eV": -5.4, "upper_mark_eV": -0.9}}, "states_at_the_fermi_level_per_eV_per_atom": 0.37, "mean_states_per_eV_per_atom_in_ranges_from_the_fermi_level": {"−1.5 to 0 eV": 0.73, "−0.3 to 0 eV": 0.4, "0 to 0.3 eV": 0.33, "0 to 1.5 eV": 0.3}, "shares_at_the_fermi_level_percent": {"Te 5p": 44, "Ta 5d": 26, "W 5d": 26, "Te 5s": 2, "the rest": 2}, "states_at_the_fermi_level_per_eV_per_atom_of_its_element": {"Ta 5d": 0.59, "W 5d": 0.57, "Te 5s": 0.011, "Te 5p": 0.25}}, "structure": {"cell": {"a": 3.54, "b": 6.484, "c": 13.645}, "sites": [["Ta", "2a", 0, 0.0615, 0], ["W", "2a", 0, 0.5813, 0.4868], ["Te", "2a", 0, 0.193, 0.3905], ["Te", "2a", 0, 0.3256, 0.8417], ["Te", "2a", 0, 0.6623, 0.0961], ["Te", "2a", 0, 0.8358, 0.6471]], "relaxed_in": "r²SCAN+rVV10", "starting_structure": "a calculated one, made by putting other elements into a structure from the Materials Project or the Crystallography Open Database and relaxing it with the learned potential PET-OMat"}, "ground_state": {"method": "r²SCAN+rVV10", "program": "our DFT code", "energy_above_hull_meV_per_atom": 9, "magnetic_order": "none"}, "notes_on_the_results": {"notes": ["Part of Ta 5d lies far down, among the s bands, which pull its lower mark down to −7.1 eV, so that isn't given as a value.", "Within 1.5 eV of the Fermi level the density of states, per eV and atom and averaged over about 0.1 eV, is highest (1.01) at −0.80 eV. Within 1.5 eV of the Fermi level it is lowest (0.21) at +0.50 eV."]}, "run_times": {"this_property": ["Our DFT code, r²SCAN+rVV10 single point with density of states (12 atoms, 180 k-points, 950-point k-mesh for the density of states): 2.8 min on 16 vCPUs (Intel Xeon)."]}}